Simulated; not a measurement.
{"property": "binding of a point defect to a dislocation", "host": "SiC", "host_structure": "4H", "dislocation": "Frank partial of vacancy type", "burgers_vector": "1/4[0001], 2.52 Å long", "line": "⟨11-20⟩", "fault_plane": "(0001)", "core": "Si core", "form": "a bonding that a classical potential proposed, split or spread over 6 Å", "defect": "interstitial C", "series": ["Interstitials at the Frank partial of vacancy type (Si core) in 4H-SiC, by defect", "Interstitial C at the dislocations of 4H-SiC, by dislocation"], "definition": "The defect's energy in the perfect crystal less that at its best place found at the core, each over the same cell without it, so that a positive value means attraction. The defect is defined by the atoms added and removed, and may take any shape. The main value has the Fermi level at the middle of each method's own gap, and on each side the charge that HSE06 makes stable there, among those found. The cores' own bands keep their filling.", "cell": "A periodic cell of 720 atoms, 12.3 Å long along the line, has two straight dislocations of opposite sign, joined by a ribbon of Frank stacking fault. Each lies 16 Å from the nearest other, and the cell was strained to cancel its mean stress, except along the line. The two cores are chemically unlike. One dislocation takes the defect.", "method": "Plane-wave PAW DFT in our DFT code, at 0 K, with no vibrations or spin–orbit coupling. Every run has a cutoff of 330 eV (the middle of its fade, and below the program's default for many elements) and Gaussian smearing of 0.01 eV. r²SCAN relaxed the structures, at its own lattice. The values in HSE06 and a dielectric-dependent r²SCAN hybrid (15.1% exact exchange, which is 1/ε∞ in r²SCAN) are single points on those. Each supercell's energy follows our DFT code's search for lower electronic states, magnetic ones included. The reference is a perfect supercell of 768 atoms with the same length along the line. Forces are under 0.02 eV/Å, at the k-point (¼, ¼, ¼). Charged cells have Kumagai and Oba's correction, with r²SCAN's static permittivity (a mean of 10.0), and the two cells are aligned by the potential at the atoms farthest from the cores. A charge counts only where our own test finds its carriers bound to the defect, and not spread through the cell or along a core. A carrier that only a hybrid's own relaxation would trap is missed.", "search": "At the core the learned potential PET-MAD made 96 relaxations, from unlike hollows and other places and from random leaps. At each charge of the main search another learned potential relaxed 76 starts. In 224 more in all, the interstitial had changed places with a near atom. DFT relaxed 15 structures: the lowest of those, and at other charges its own lowest and some with a bond opened. The perfect crystal was searched likewise, with 23 in DFT.", "known_errors": "This kind of calculation missed its small check against measurements. In Si, r²SCAN binds neutral O 44% and neutral B 90% more strongly than measured, and neutral Au 53% more weakly, though measurements average over sites. A weaker check of sites, mostly against images of nitride alloys, passed with 9 of 10: in eight cases in GaN, AlN and diamond (four from one experiment) r²SCAN puts the solute on the observed side of the core, as its size alone would, and in GaN it picks the dislocation that gathers more Al, but not the one that gathers more Mg. Binding energies in other hosts, and the charge levels, are unchecked. In 15 repeats, a cell with 1.8 times the atoms changed r²SCAN's binding by 0.025 eV (3%) on average, and by up to 0.08 eV (20%) for a charged dopant in GaAs. In 5, a longer line changed it by 0.016 eV (1%) on average. In 29 random cases, two searches from different seeds, one twice as wide and neither with exchanges of atoms, gave main values within 0.05 eV in 25. For a vacancy and an interstitial in SiC they differed by 0.6 and 0.7 eV (19 and 66%). In 6 cases the energy at some charge differed by over 0.1 eV, so the other charges and the levels are less sure. On 67 bindings in 14 semiconductors, r²SCAN in VASP differed by 0.024 eV (2%) on average, and at most by 0.18 eV (43%), for Cu in InP. That leaves out five in which VASP ended in another spin state, and those in which it gave no value. In 58 tests of r²SCAN, PBEsol and RPBE on small cells, these settings gave forces within 0.5% of those at 600 eV with the default cores.", "charge": {"at_the_core": 0, "in_the_perfect_crystal": 0}, "binding_energy_eV": {"r²SCAN": 5.61, "HSE06": 5.7, "dielectric-dependent r²SCAN hybrid": 5.68}, "agreement": "All find attraction. They span 0.09 eV, or 2% of their mean size.", "by_charge": {"+2": {"r²SCAN at the core": "2 C + 3 Si at 0.69–2.08 Å from the defect's middle, 0.0 μB", "r²SCAN in the perfect crystal": "2 C at 0.57–0.70 Å from the defect's middle, 0.0 μB", "binding_eV": {"r²SCAN": 5.31, "HSE06": 5.43}}, "+1": {"r²SCAN at the core": "2 C + 3 Si at 0.68–2.08 Å from the defect's middle, 1.0 μB", "r²SCAN in the perfect crystal": "2 C + 2 Si at 0.45–2.03 Å from the defect's middle, 1.0 μB", "binding_eV": {"r²SCAN": 5.43, "HSE06": 5.49}}, "0": {"r²SCAN at the core": "2 C + 3 Si at 0.67–2.07 Å from the defect's middle, 0.0 μB", "r²SCAN in the perfect crystal": "2 C + 2 Si at 0.58–2.06 Å from the defect's middle, 2.0 μB", "binding_eV": {"r²SCAN": 5.61, "HSE06": 5.7}}, "−1": {"r²SCAN at the core": "2 C + 3 Si at 0.63–2.04 Å from the defect's middle, 1.0 μB", "r²SCAN in the perfect crystal": "a central C with 1 C + 2 Si at 1.41–1.97 Å, 1.0 μB", "binding_eV": {"r²SCAN": 6.31, "HSE06": 6.28}}, "−2": {"r²SCAN at the core": "2 C + 3 Si at 0.58–2.07 Å from the defect's middle, 0.0 μB, but not stable while the clean core is neutral, so the core itself may hold these carriers", "r²SCAN in the perfect crystal": "a central C with 1 C + 3 Si at 1.46–1.96 Å, 0.0 μB"}}, "charge_levels": {"about": "Transitions between the charges that count, in eV above the perfect crystal's valence edge, so with no shallow, hydrogen-like ones. HSE06 has only the charges that r²SCAN makes stable in or near its gap, at the core or in the crystal. The core's are given only within the window in which the clean core stays neutral, as judged by the clean array's bands and by opening a bond to trap two carriers.", "r²SCAN": {"crystal's_gap": 2.61, "in_the_perfect_crystal": {"+2/+1": 0.63, "+1/0": 1.13, "0/−1": 2.22, "−1/−2": 2.32}, "window": [0.57, 1.74], "at_the_core": {"+1/0": 0.95, "0/−1": 1.52}, "binding_eV_with_the_Fermi_level_at_the_window's_ends": [5.37, 5.83]}, "HSE06": {"crystal's_gap": 3.14, "in_the_perfect_crystal": {"+2/+1": 0.99, "+1/0": 1.52, "0/−1": 2.53, "−1/−2": 2.74}, "window": [0.59, 2.27], "at_the_core": {"+2/+1": 0.93, "+1/0": 1.31, "0/−1": 1.95}, "binding_eV_with_the_Fermi_level_at_the_window's_ends": [5.43, 6.02]}}, "by_place": {"about": "r²SCAN's binding at each unlike place that it relaxed, with the charge 0 there and in the perfect crystal.", "columns": ["x from the core's middle (Å)", "y", "the clean site's volume (% over the crystal's)", "nearest atoms", "binding (eV)"], "rows": [[-0.8, 1.2, 9.1, "2 C + 3 Si at 0.67–2.07 Å from the defect's middle, with 0 μB, for 2 in the crystal", 5.61], [-0.7, 1.2, 9.1, "1 C + 3 Si at 0.70–2.08 Å from the defect's middle, with 0 μB, for 2 in the crystal", 5.12]]}, "structures_in_r²SCAN": {"about": "Of the main states. Atoms are given in Å from the middle of the defect, with z along the line, and at the core y normal to (0001). The crystal's nearest neighbours are 1.89 Å apart. An interstitial's clean site is the six nearest atoms of the clean cell.", "clean_core": {"period_ang": 3.08, "in_6.16_ang_of_line": {"rings_of_3_4_5_or_7_atoms": {"5": 6, "7": 10}, "atoms_without_their_four_usual_neighbours": {"Si bonded to 3 C and 1 Si": 8}}, "shortest_and_longest_bonds_ang": {"Si–C": [1.82, 2.07], "Si–Si": [2.26, 2.51]}, "least_and_greatest_bond_angle_deg": [85, 136]}, "at_the_core": {"ang_from_the_core's_middle": 1.5, "side": "the extra half-plane's (compressed)", "clean_site's_Voronoi_volume_percent_over_the_crystal's": 9.1, "electron's_potential_energy_at_the_clean_site_over_the_far_atoms'_eV": 0.08, "nearest_atoms": "2 C + 3 Si at 0.67–2.07 Å from the defect's middle", "host_atoms_that_moved_over_0.3_bonds": 3, "moment_added_to_the_cell_muB": 0.0, "atoms": ["C -0.65 -0.17 0.01", "Si 0.46 0.43 -1.34", "Si 0.47 0.43 1.36", "C 1.88 0.51 0.01", "Si -0.60 -1.98 0.02", "Si -2.35 0.54 0.04", "C 0.21 2.23 -1.54", "C 0.21 2.23 1.58", "Si -0.61 2.89 0.02", "C 0.81 -0.48 -2.97", "Si 3.00 -0.86 0.00", "C 0.82 -0.48 2.98", "C -1.42 -2.42 -1.57", "C -1.42 -2.43 1.61", "C 2.76 1.84 0.01", "C -2.38 2.40 0.04"]}, "in_the_perfect_crystal": {"nearest_atoms": "2 C + 2 Si at 0.58–2.06 Å from the defect's middle", "host_atoms_that_moved_over_0.3_bonds": 1, "moment_added_to_the_cell_muB": 2.0, "relaxation_volume_from_the_cell's_pressure_ang3": 13.3, "atoms": ["C -0.50 0.31 0.00", "C 0.66 -0.41 0.00", "Si -0.97 0.72 1.66", "Si -0.97 0.72 -1.66", "Si 0.23 -2.14 0.00", "Si 2.14 0.57 0.00", "C 0.09 -0.01 3.05", "C 0.09 -0.01 -3.05", "C 1.89 2.45 0.00", "C -0.77 -2.57 -1.53", "C -0.77 -2.57 1.53", "C -2.68 -0.02 1.59", "C -2.68 -0.02 -1.59", "C -0.82 2.57 1.58", "C -0.82 2.57 -1.58", "C 2.89 -0.05 -1.58", "C 2.89 -0.05 1.58", "C 2.01 -2.69 0.00"]}}, "run_times": ["r²SCAN relaxation of the host alone in the dipole's cell, with a search for lower electronic states, in our DFT code (720 atoms): 504 s on 16 vCPUs (AMD EPYC).", "a search of a defect's sites and shapes, with the learned potential PET-MAD, 2 runs (720 to 768 atoms): 583 to 816 s each on 16 vCPUs (Intel Xeon).", "r²SCAN relaxation of the defect in the dipole's cell, with a search for lower electronic states, in our DFT code, 15 runs (721 atoms): 26 to 90 s each on one H100.", "relaxations with a learned potential, and not DFT, 20 runs (721 to 769 atoms): 12 to 44 s each on one shared H100.", "HSE06 single point of the defect in the dipole's cell, with a search for lower electronic states, in our DFT code, 5 runs (721 atoms): 41 to 45 s each on one H100.", "HSE06 single point of the host alone in the dipole's cell, with a search for lower electronic states, in our DFT code (720 atoms): 39 s on one H200.", "r²SCAN relaxation of carriers that the clean core traps, in the dipole's cell, with a search for lower electronic states, in our DFT code, 2 runs (720 atoms): 547 to 781 s each on 16 vCPUs (AMD EPYC).", "HSE06 single point of carriers that the clean core traps, in the dipole's cell, with a search for lower electronic states, in our DFT code (720 atoms): 39 s on one H200.", "dielectric-dependent r²SCAN hybrid single point of the defect in the dipole's cell, with a search for lower electronic states, in our DFT code (721 atoms): 57 s on one H100.", "dielectric-dependent r²SCAN hybrid single point of the host alone in the dipole's cell, with a search for lower electronic states, in our DFT code (720 atoms): 57 s on one H200.", "r²SCAN relaxation of the host alone in the perfect supercell, with a search for lower electronic states, in our DFT code (768 atoms): 617 s on 16 vCPUs (AMD EPYC).", "r²SCAN relaxation of the defect in the perfect supercell, with a search for lower electronic states, in our DFT code, 23 runs (769 atoms): 26 to 169 s each on one H100.", "HSE06 single point of the defect in the perfect supercell, with a search for lower electronic states, in our DFT code, 5 runs (769 atoms): 45 to 46 s each on one H100.", "HSE06 single point of the host alone in the perfect supercell, with a search for lower electronic states, in our DFT code (768 atoms): 44 s on one H200.", "dielectric-dependent r²SCAN hybrid single point of the defect in the perfect supercell, with a search for lower electronic states, in our DFT code (769 atoms): 64 s on one H100.", "dielectric-dependent r²SCAN hybrid single point of the host alone in the perfect supercell, with a search for lower electronic states, in our DFT code (768 atoms): 69 s on one H200."]}